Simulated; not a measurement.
{"formula": "CuB4O7", "space_group": "Cmcm", "property": "Bader charges", "method": {"name": "r²SCAN, with Bader's analysis of the density", "program": "our DFT code", "known_error": "In our tests on over 100 crystals, our DFT code's and VASP's mean charges of an element differed by 0.01 e in the median, and by about 0.3 e at most, in perchlorates, where our DFT code's match a calculation with all the electrons."}, "notes": ["Sites are numbered by element in the order of the structure's list, and are given only where an element's atoms differ by 0.05 e or more.", "A Bader charge is not an oxidation state: in a salt it's usually smaller, and in an alloy it also counts how the atoms share the space.", "Our own script averages the atoms' charges, and gives any maximum of the density on a bond between two like atoms of a non-metal or metalloid to those atoms.", "The remaining notes are on the crystal's structure and ground state.", "r²SCAN can choose the wrong magnetic order, or give one to a crystal that really has none."], "caution": "The crystal's structure or ground state is in some doubt; see the notes after the results.", "values": {"mean_charges_e": {"Cu": 1.29, "B": 2.44, "O": -1.58}, "charges_of_unlike_sites_e": {"O1": -1.61, "O2": -1.61, "O3": -1.55}, "mean_basin_volumes_Å3": {"Cu": 9.4, "B": 1.2, "O": 10.7}}, "structure": {"cell": {"a": 10.8, "b": 6.475, "c": 5.108}, "sites": [["Cu", "4c", 0, 0.2209, 0.25], ["B", "8e", 0.2031, 0, 0], ["B", "8g", 0.1139, 0.6869, 0.25], ["O", "4c", 0, 0.576, 0.25], ["O", "8g", 0.2205, 0.5226, 0.25], ["O", "16h", 0.127, 0.1834, 0.5201]], "relaxed_in": "r²SCAN", "starting_structure": "a calculated one from the Materials Project"}, "ground_state": {"method": "r²SCAN", "program": "our DFT code", "energy_above_hull_meV_per_atom": 25, "magnetic_order": "antiferromagnetic"}, "notes_on_the_results": {"notes": ["The remaining notes are on the crystal's structure and ground state.", "Without a U, the gap in r²SCAN of a compound with moments on an open d shell can be several times too narrow."]}, "run_times": {"this_property": ["Our DFT code, r²SCAN single point with Bader charges (48 atoms, 108 k-points, spin-polarised): 43 s on 16 vCPUs (AMD EPYC)."]}}